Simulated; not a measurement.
{"material": "amorphous SiO₂/largely crystalline HfO₂ with an oxide layer of 50% Nb and 50% Ta", "family": "dipole layers between amorphous silica and largely crystalline hafnia", "design": {"dopant": "Nb", "codopant": "Ta", "share": 50}, "added_cations_1e14_per_cm2": {"Nb": 3.63, "Ta": 3.63}, "method": "Learned potentials made this structure. NEP89 quenched the two films, and PET-MAD relaxed them, and then, with every mass set to 25 u, melted the middle of the stack at 5000 K, held it at 3200 K for 4.5 ps, cooled it to 1400 K in 9 ps and then to 100 K, and relaxed it. r²SCAN at 500 eV (PAW, Γ point, dipole correction) then relaxed it for up to 12 steps, towards 0.12 eV/Å. Atoms tagged 0 stayed where the potentials put them, and those tagged 2 moved as one body. The undoped stacks' and crystalline oxides' values were calculated beforehand in the DFT code, with the same PAW files. A threshold shift is the vacuum step of a blank, which is the same stack with a layer of HfO₂, less this stack's.", "check_against_measurements": "This method missed its check: for six elements, differences between mean shifts were 0.32 V off, where 0.25 was allowed and predicting no change gives 0.44. That supports a large change's direction, and not its size. The other quantities are unchecked. No measured shift was compared for Nb.", "limits": "There is no silicon channel, gate metal or fixed charge, and the layer was put at the interface by hand. The potentials have no explicit long-range electrostatics. PET-MAD's energies favour large dipoles more than r²SCAN's do, so it probably exaggerates differences between layers. The slab's free faces can set its gap. The melt's height is fixed by an assumed volume for each oxide, which the added thickness mostly repeats.", "note": "This is one small glass. Its step scatters from glass to glass by 0.6 to 1.2 V, depending on the layer, so only the mean of many is a prediction. A state's shares are as the DFT code divides it among the atoms, and another division would give other shares.", "zero_of_the_shifts": "The blank only adds HfO₂ to HfO₂, which should shift nothing, yet its vacuum step lies 0.26 ± 0.05 V from that of the stack with no layer, for an unknown cause. So the zero of these shifts is unsure by about that much, and those from the blank were mostly more negative than the measured ones. This layer's mean shift is negative from the blank and positive from the stack with no layer, so the calculation doesn't show which way it moves a threshold.", "threshold_shift_of_all_cells_V": {"mean": -0.201, "standard_error": 0.067, "cells": 128, "mean_from_the_stack_with_no_layer": 0.063}, "r2SCAN": {"vacuum_step_hafnia_less_silica_eV": -0.559, "slab_gap_eV": 3.28, "highest_filled_state_shares": {"O": 0.94, "Si": 0.0, "Hf": 0.06, "Nb": 0.0, "Ta": 0.0}, "lowest_empty_state_shares": {"O": 0.32, "Si": 0.04, "Hf": 0.03, "Nb": 0.44, "Ta": 0.16}, "threshold_shift_V": -0.417, "largest_force_left_eV_per_angstrom": 0.097, "dopants": {"Nb": {"effective_coordination_number": 5.04, "oxygen_bond_angstrom": 1.944, "share_of_its_oxygens_on_Si": 0.55, "share_of_its_oxygens_on_Hf": 0.35}, "Ta": {"effective_coordination_number": 5.26, "oxygen_bond_angstrom": 1.944, "share_of_its_oxygens_on_Si": 0.15, "share_of_its_oxygens_on_Hf": 0.75}}, "Si_O_Si_bridges": 40, "oxygens_on_one_Si": 15, "O_O_bonds": 0}, "structure_from_the_learned_potentials": {"cell_angstrom": [10.5, 10.5, 30.0], "elements": "O O O O O O Si O Si Si Si O O O O O Si Si Si O O O O O O Si Si Si O O O Si O O O O Si O O O O Si O O O O Si Si O O Si Si O O Si O O O O O Si Si Si Si O O O Si O O O Si O O Hf O O Hf O Hf O O O Hf O Hf O O O O Hf O Hf Hf Hf Hf O O O O O O Hf O O O Hf O Hf O O O O Hf O O Hf Hf O O O Hf O O Hf O Hf O O O Hf Hf O O O Hf Hf O O O O Hf O O O O O O O O O O O O O O Nb Nb O O O Nb O O O O Nb Ta Ta Ta Ta O", "tags": "1011100110110100010100100110001000010111100100001000111100111110010101012111221222212211122121112112112221111211222212122112211221112212211122211111111111111111111111111111", "positions_angstrom": [[7.963, 2.573, 10.041], [5.072, 6.774, 6.576], [5.697, 3.953, 9.647], [7.567, 4.656, 11.489], [6.697, 8.364, 13.703], [7.881, 7.636, 6.238], [1.552, 8.604, 6.581], [5.682, 8.769, 10.567], [4.582, 5.107, 9.673], [4.148, 9.952, 6.413], [0.045, 10.343, 14.396], [5.348, 6.393, 10.201], [2.979, 3.093, 6.483], [4.262, 0.506, 10.254], [3.766, 5.393, 8.305], [9.77, 1.144, 8.67], [4.413, 2.364, 6.714], [5.76, 10.373, 10.579], [8.202, 1.289, 9.074], [5.86, 2.7, 11.845], [1.189, 4.68, 8.065], [5.832, 3.13, 6.406], [8.668, 9.937, 11.919], [2.469, 7.542, 7.445], [9.342, 5.638, 5.517], [2.148, 5.843, 11.145], [0.289, 2.401, 16.122], [9.357, 4.074, 5.964], [6.7, 7.83, 8.43], [0.802, 9.751, 7.444], [1.369, 6.46, 9.91], [0.252, 5.694, 8.926], [4.373, 0.968, 5.866], [9.897, 6.681, 7.925], [2.63, 5.498, 5.982], [7.9, 7.075, 10.657], [3.447, 0.871, 8.867], [9.31, 3.01, 15.923], [0.42, 10.013, 10.176], [3.362, 4.882, 10.785], [0.252, 8.297, 12.237], [7.42, 2.819, 6.686], [1.883, 1.278, 8.684], [5.407, 3.895, 14.046], [0.444, 3.66, 5.876], [4.423, 2.023, 8.302], [1.805, 4.212, 6.608], [0.62, 0.262, 8.684], [6.042, 0.146, 12.133], [3.784, 10.035, 8.006], [9.432, 7.019, 6.385], [6.34, 7.835, 6.852], [0.41, 0.256, 12.847], [9.712, 5.158, 10.04], [6.483, 7.519, 9.993], [1.816, 6.099, 12.624], [8.34, 2.939, 5.278], [7.462, 1.465, 7.619], [9.587, 6.009, 12.564], [4.049, 4.724, 16.287], [5.732, 2.394, 13.443], [8.719, 5.764, 11.236], [5.48, 4.611, 15.488], [3.541, 6.37, 7.03], [8.438, 3.956, 7.362], [7.12, 0.212, 9.703], [2.795, 9.296, 5.708], [6.795, 3.443, 10.766], [5.598, 9.187, 6.288], [5.883, 6.643, 19.128], [0.24, 7.899, 5.841], [10.292, 9.762, 11.696], [7.84, 3.155, 22.704], [3.125, 2.002, 16.375], [2.509, 6.788, 20.414], [9.029, 10.041, 19.092], [7.84, 10.156, 22.704], [4.002, 1.401, 23.201], [0.603, 2.121, 17.698], [1.336, 6.65, 24.296], [7.884, 1.403, 24.661], [10.368, 6.652, 22.902], [10.367, 3.152, 22.904], [7.496, 3.171, 20.603], [2.631, 4.901, 24.672], [1.337, 3.15, 24.297], [0.943, 10.003, 19.054], [6.487, 2.89, 18.765], [6.439, 1.371, 20.805], [7.884, 4.902, 24.659], [6.591, 3.149, 24.291], [8.878, 5.099, 17.461], [9.254, 4.901, 23.189], [2.515, 3.094, 20.618], [2.234, 7.987, 16.417], [5.046, 1.432, 19.257], [0.19, 1.4, 24.717], [0.644, 3.443, 20.122], [1.33, 1.276, 20.78], [5.444, 1.4, 24.722], [0.199, 7.82, 17.438], [3.828, 10.247, 19.116], [1.337, 10.149, 24.297], [0.19, 4.902, 24.718], [2.59, 6.654, 22.715], [6.419, 4.763, 20.93], [10.158, 4.867, 19.206], [8.953, 4.966, 20.874], [6.971, 10.122, 17.064], [10.366, 10.15, 22.906], [8.078, 1.224, 17.174], [3.818, 1.482, 21.036], [5.115, 10.15, 22.909], [6.59, 6.649, 24.29], [2.631, 1.404, 24.673], [5.443, 8.399, 24.722], [5.024, 8.392, 19.182], [9.254, 1.401, 23.189], [1.274, 8.484, 20.912], [2.589, 3.155, 22.714], [7.841, 6.654, 22.704], [7.289, 6.523, 20.531], [3.252, 4.972, 20.93], [2.632, 8.403, 24.671], [4.003, 8.4, 23.199], [3.799, 8.314, 20.966], [7.639, 10.146, 20.632], [5.444, 4.9, 24.722], [7.883, 8.402, 24.658], [3.467, 2.875, 18.798], [2.46, 10.136, 20.551], [10.357, 1.334, 19.428], [0.189, 8.399, 24.719], [5.115, 3.15, 22.909], [6.352, 10.118, 18.98], [6.591, 10.149, 24.291], [9.254, 8.4, 23.188], [1.532, 6.605, 15.146], [9.011, 1.375, 21.037], [2.994, 7.534, 18.456], [5.115, 6.649, 22.907], [4.002, 4.9, 23.2], [2.589, 10.156, 22.715], [0.572, 6.542, 19.858], [3.936, 7.636, 15.099], [5.989, 10.07, 15.22], [6.488, 3.666, 16.298], [9.128, 8.526, 21.092], [7.777, 8.273, 16.557], [6.2, 6.063, 15.46], [5.342, 0.999, 17.169], [1.325, 3.606, 15.744], [8.928, 10.158, 14.577], [2.956, 9.803, 16.022], [8.942, 3.058, 19.012], [0.71, 8.887, 14.794], [7.361, 10.177, 13.416], [5.699, 7.897, 15.327], [0.57, 1.04, 15.312], [6.501, 8.436, 20.803], [9.448, 6.729, 15.085], [0.325, 7.06, 13.753], [7.08, 1.605, 13.919], [5.37, 8.566, 17.135], [1.572, 4.871, 18.143], [8.758, 7.133, 18.976], [2.642, 3.761, 17.12], [10.312, 8.447, 19.578], [4.165, 0.683, 15.705], [7.94, 3.081, 17.287], [9.063, 6.968, 16.91], [4.461, 1.495, 13.987]]}, "structure_after_r2SCAN": {"cell_angstrom": [10.5, 10.5, 30.0], "elements": "O O O O O O Si O Si Si Si O O O O O Si Si Si O O O O O O Si Si Si O O O Si O O O O Si O O O O Si O O O O Si Si O O Si Si O O Si O O O O O Si Si Si Si O O O Si O O O Si O O Hf O O Hf O Hf O O O Hf O Hf O O O O Hf O Hf Hf Hf Hf O O O O O O Hf O O O Hf O Hf O O O O Hf O O Hf Hf O O O Hf O O Hf O Hf O O O Hf Hf O O O Hf Hf O O O O Hf O O O O O O O O O O O O O O Nb Nb O O O Nb O O O O Nb Ta Ta Ta Ta O", "tags": "1011100110110100010100100110001000010111100100001000111100111110010101012111221222212211122121112112112221111211222212122112211221112212211122211111111111111111111111111111", "positions_angstrom": [[8.011, 2.593, 10.01], [5.072, 6.774, 6.576], [5.856, 4.079, 9.48], [7.659, 4.703, 11.479], [7.079, 8.686, 13.558], [7.881, 7.636, 6.238], [1.552, 8.604, 6.581], [5.72, 8.806, 10.61], [4.647, 5.132, 9.638], [4.148, 9.952, 6.413], [0.358, 10.615, 14.278], [5.337, 6.444, 10.212], [2.979, 3.093, 6.483], [4.269, 0.506, 10.251], [3.766, 5.393, 8.305], [9.77, 1.144, 8.67], [4.413, 2.364, 6.714], [5.785, 10.409, 10.57], [8.202, 1.289, 9.074], [5.841, 2.865, 11.672], [1.189, 4.68, 8.065], [5.832, 3.13, 6.406], [8.904, 10.231, 11.761], [2.469, 7.542, 7.445], [9.342, 5.638, 5.517], [2.248, 5.817, 11.093], [0.744, 2.786, 15.856], [9.357, 4.074, 5.964], [6.7, 7.83, 8.43], [0.802, 9.751, 7.444], [1.407, 6.418, 9.894], [0.252, 5.694, 8.926], [4.373, 0.968, 5.866], [9.897, 6.681, 7.925], [2.63, 5.498, 5.982], [7.925, 7.116, 10.659], [3.447, 0.871, 8.867], [9.801, 3.482, 15.688], [0.578, 9.995, 10.117], [3.437, 4.822, 10.738], [0.385, 8.439, 12.191], [7.42, 2.819, 6.686], [1.883, 1.278, 8.684], [5.701, 4.2, 13.855], [0.444, 3.66, 5.876], [4.423, 2.023, 8.302], [1.805, 4.212, 6.608], [0.62, 0.262, 8.684], [6.19, 0.309, 12.059], [3.784, 10.035, 8.006], [9.432, 7.019, 6.385], [6.34, 7.835, 6.852], [0.703, 0.425, 12.699], [9.712, 5.173, 10.022], [6.501, 7.55, 10.011], [1.975, 6.159, 12.562], [8.34, 2.939, 5.278], [7.462, 1.465, 7.619], [9.742, 6.132, 12.506], [4.495, 5.084, 16.09], [5.925, 2.678, 13.283], [8.801, 5.838, 11.252], [5.898, 4.962, 15.261], [3.541, 6.37, 7.03], [8.438, 3.956, 7.362], [7.121, 0.202, 9.646], [2.795, 9.296, 5.708], [6.884, 3.555, 10.663], [5.598, 9.187, 6.288], [6.397, 7.116, 18.877], [0.24, 7.899, 5.841], [10.499, 9.907, 11.641], [8.357, 3.625, 22.462], [3.524, 2.318, 16.281], [3.003, 7.24, 20.201], [9.56, 10.491, 18.855], [8.357, 10.626, 22.462], [4.519, 1.871, 22.959], [1.101, 2.566, 17.439], [1.853, 7.12, 24.054], [8.401, 1.873, 24.419], [10.885, 7.122, 22.66], [10.884, 3.622, 22.662], [8.004, 3.627, 20.368], [3.148, 5.371, 24.43], [1.854, 3.62, 24.054], [1.47, 10.44, 18.817], [6.986, 3.365, 18.527], [6.945, 1.826, 20.556], [8.4, 5.373, 24.417], [7.108, 3.62, 24.049], [9.248, 5.522, 17.31], [9.771, 5.371, 22.946], [3.022, 3.553, 20.389], [2.586, 8.328, 16.249], [5.545, 1.904, 19.016], [0.707, 1.871, 24.475], [1.158, 3.912, 19.874], [1.841, 1.736, 20.522], [5.961, 1.87, 24.48], [0.593, 8.238, 17.267], [4.344, 10.714, 18.883], [1.854, 10.62, 24.055], [0.707, 5.372, 24.476], [3.107, 7.124, 22.473], [6.91, 5.212, 20.694], [10.641, 5.306, 18.982], [9.442, 5.41, 20.644], [7.44, 10.604, 16.786], [10.883, 10.62, 22.663], [8.584, 1.668, 16.939], [4.329, 1.949, 20.792], [5.632, 10.621, 22.667], [7.108, 7.12, 24.048], [3.148, 1.874, 24.431], [5.96, 8.87, 24.48], [5.54, 8.864, 18.97], [9.771, 1.871, 22.947], [1.776, 8.94, 20.701], [3.106, 3.625, 22.471], [8.358, 7.125, 22.462], [7.764, 6.973, 20.325], [3.756, 5.431, 20.69], [3.148, 8.873, 24.428], [4.52, 8.87, 22.957], [4.301, 8.779, 20.722], [8.153, 10.607, 20.386], [5.961, 5.37, 24.48], [8.4, 8.872, 24.416], [3.952, 3.348, 18.568], [2.971, 10.596, 20.312], [10.862, 1.776, 19.184], [0.706, 8.87, 24.476], [5.632, 3.621, 22.667], [6.886, 10.565, 18.719], [7.108, 10.62, 24.049], [9.771, 8.871, 22.946], [1.869, 6.899, 15.016], [9.525, 1.832, 20.789], [3.438, 7.954, 18.247], [5.632, 7.12, 22.665], [4.519, 5.37, 22.958], [3.106, 10.627, 22.472], [1.081, 6.972, 19.641], [4.305, 8.009, 14.954], [6.355, 10.444, 14.999], [6.972, 4.052, 16.021], [9.638, 9.007, 20.857], [8.15, 8.68, 16.388], [6.579, 6.427, 15.194], [5.823, 1.435, 16.936], [1.844, 3.907, 15.408], [9.225, 10.517, 14.45], [3.25, 10.155, 15.899], [9.454, 3.478, 18.775], [1.004, 9.163, 14.687], [7.641, 10.512, 13.259], [6.07, 8.262, 15.173], [0.912, 1.37, 15.104], [6.999, 8.908, 20.579], [9.733, 6.991, 14.983], [0.58, 7.231, 13.676], [7.339, 1.951, 13.648], [5.763, 9.056, 16.916], [1.951, 5.312, 17.78], [9.23, 7.561, 18.817], [3.058, 4.143, 16.878], [10.838, 8.898, 19.365], [4.517, 0.983, 15.601], [8.423, 3.534, 17.053], [9.424, 7.401, 16.802], [4.697, 1.779, 13.877]]}, "run_times": ["melt and quench of 2 cells with the learned potential PET-MAD, 64 runs (172 atoms): 2,566 to 5,999 s each on 4 vCPUs (AMD EPYC, Intel Xeon).", "r²SCAN relaxation, 128 runs (172 atoms): 135 to 1,030 s each on 16 vCPUs (AMD EPYC, Intel Xeon).", "HSE06 single point, 4 runs (172 atoms): 442 to 1,088 s each on 16 vCPUs (AMD EPYC, Intel Xeon)."]}